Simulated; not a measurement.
{"formula": "YS2", "space_group": "C2/m", "property": "infrared spectrum", "method": {"name": "r²SCAN, from the harmonic vibrations at Γ and the Born charges", "program": "dft", "known_error": "In our tests of r²SCAN on 200 measured infrared and Raman lines of 41 crystals, half of the frequencies were within 1.6% and nine in ten within 7%, soft ones worst, but no intensity was compared with a measurement."}, "notes": ["By symmetry, the optical modes are 6Ag + 3Bg, seen in Raman spectra alone; and 2Au + 4Bu, seen in infrared spectra alone.", "Only a few kinds of bond are examined in naming a mode's motion, so it may also stretch others.", "The lines are at their harmonic, transverse frequencies. Stability away from Γ wasn't calculated. Intensities are areas, averaged over directions and for a mole of the formula as it's written. A relative one has the largest as 100, and is null where symmetry forbids the line. Brackets give the direction of the field that is absorbed. Only the main shares of the kinetic energy are given.", "The remaining notes are on the crystal's structure and ground state.", "The gap in r²SCAN is typically 20 to 30% too narrow, by our tests."], "caution": "Some of these results are doubtful; see the notes after them.", "values": {"infrared_active_lines": 6, "strongest_line_cm-1": 224, "its_intensity_km_per_mol": 295, "total_intensity_km_per_mol": 1094, "highest_polar_longitudinal_frequency_cm-1": 325, "lines": [{"frequency_cm-1": 88, "symmetry": "Bg", "relative_intensity": null, "raman_active": true, "kinetic_energy": "Y 77%, S 23%"}, {"frequency_cm-1": 109, "symmetry": "Ag", "relative_intensity": null, "raman_active": true, "kinetic_energy": "Y 90%"}, {"frequency_cm-1": 184, "symmetry": "Bu (⊥ b)", "relative_intensity": 14, "raman_active": false, "kinetic_energy": "S 83%, Y 17%", "motion": "shifts S₂ groups"}, {"frequency_cm-1": 185, "symmetry": "Ag", "relative_intensity": null, "raman_active": true, "kinetic_energy": "Y 96%"}, {"frequency_cm-1": 198, "symmetry": "Au (∥ b)", "relative_intensity": 12, "raman_active": false, "kinetic_energy": "S 90%", "motion": "shifts S₂ groups"}, {"frequency_cm-1": 219, "symmetry": "Bg", "relative_intensity": null, "raman_active": true, "kinetic_energy": "S 97%"}, {"frequency_cm-1": 221, "symmetry": "Bu (⊥ b)", "relative_intensity": 93, "raman_active": false, "kinetic_energy": "S 64%, Y 36%", "motion": "stretches Y–S"}, {"frequency_cm-1": 224, "symmetry": "Au (∥ b)", "relative_intensity": 100, "raman_active": false, "kinetic_energy": "S 68%, Y 32%", "motion": "stretches Y–S"}, {"frequency_cm-1": 233, "symmetry": "Ag", "relative_intensity": null, "raman_active": true, "kinetic_energy": "S 100%", "motion": "turns S₂ groups"}, {"frequency_cm-1": 250, "symmetry": "Bg", "relative_intensity": null, "raman_active": true, "kinetic_energy": "S 80%, Y 20%", "motion": "turns S₂ groups"}, {"frequency_cm-1": 256, "symmetry": "Bu (⊥ b)", "relative_intensity": 61, "raman_active": false, "kinetic_energy": "S 85%, Y 15%", "motion": "stretches Y–S"}, {"frequency_cm-1": 256, "symmetry": "Bu (⊥ b)", "relative_intensity": 92, "raman_active": false, "kinetic_energy": "S 84%, Y 16%", "motion": "stretches Y–S"}, {"frequency_cm-1": 260, "symmetry": "Ag", "relative_intensity": null, "raman_active": true, "kinetic_energy": "S 96%"}, {"frequency_cm-1": 278, "symmetry": "Ag", "relative_intensity": null, "raman_active": true, "kinetic_energy": "S 90%", "motion": "stretches Y–S"}, {"frequency_cm-1": 517, "symmetry": "Ag", "relative_intensity": null, "raman_active": true, "kinetic_energy": "S 100%", "motion": "stretches S–S"}]}, "structure": {"cell": {"a": 8.836, "b": 4.281, "c": 7.324, "beta": 95.53}, "sites": [["Y", "4i", 0.1779, 0, 0.2216], ["S", "4i", 0.1365, 0, 0.8466], ["S", "4i", 0.3925, 0, 0.5449]], "relaxed_in": "r²SCAN", "starting_structure": "a calculated one from the Open Quantum Materials Database"}, "ground_state": {"method": "r²SCAN", "program": "dft", "energy_above_hull_meV_per_atom": 3, "magnetic_order": "none"}, "notes_on_the_results": {"notes": ["The second strongest line, at 221 cm⁻¹, is 93% as strong as the strongest, so a small error could make them change places.", "The Born charges, as means over directions and each element's atoms, are 3.57 for Y and −1.79 for S. A line's dipole needn't follow from the mean Born charges, since their principal values run from −2.91 to −0.72 for S."]}, "run_times": {"this_property": ["r²SCAN DFPT Γ-point phonons, permittivity and Born charges with their ground state (6 atoms, 108 k-points, further k-points of its own for the field's response): 14 s on 16 vCPUs (AMD EPYC)."]}}